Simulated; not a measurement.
{"formula": "CaMgS2", "space_group": "P4/mmm", "property": "spin–orbit splittings at the band edges", "method": {"name": "r²SCAN with spin–orbit coupling", "program": "dft", "known_error": "In our tests on 11 semiconductors with no atom heavier than tellurium, r²SCAN's split-off energies were typically 5% under the measured ones (in Carrier and Wei, arXiv:cond-mat/0403409), while its gaps are usually too narrow, and its spin splittings have had only one test against measurement (Sakano et al., arXiv:1205.3005)."}, "notes": ["The bands, and so the gap, were made self-consistent with spin–orbit coupling, with no atom moved.", "The crystal has an inversion, which with time reversal keeps every level twofold, so no band's spins are split.", "The remaining notes are on the crystal's structure and ground state.", "The gap in r²SCAN is typically 20 to 30% too narrow, by our tests."], "caution": "The crystal's structure or ground state is in some doubt; see the notes after the results.", "values": {"r²SCAN_gap_without_the_coupling_eV": 2.82, "r²SCAN_gap_with_the_coupling_eV": 2.79, "valence_top_at": "Γ", "conduction_bottom_at": "M", "valence_split_off_energy_eV": 0.09, "valence_spin_splitting_meV": 0, "valence_spin_splitting_coefficient_α_eV_Å": 0, "conduction_spin_splitting_meV": 0, "conduction_spin_splitting_coefficient_α_eV_Å": 0}, "structure": {"cell": {"a": 3.877, "c": 5.48}, "sites": [["Ca", "1a", 0, 0, 0], ["Mg", "1d", 0.5, 0.5, 0.5], ["S", "1b", 0, 0, 0.5], ["S", "1c", 0.5, 0.5, 0]], "relaxed_in": "r²SCAN", "starting_structure": "a calculated one from the Open Quantum Materials Database"}, "ground_state": {"method": "r²SCAN", "program": "dft", "energy_above_hull_meV_per_atom": 80, "magnetic_order": "none"}, "notes_on_the_results": {"notes": ["Without the coupling, the valence edge at Γ has three levels within 16 meV. With it, the second pair of levels there lies 12 meV lower than the first, and the third 97 meV lower. That fits one threefold level which the crystal field has split, with a split-off energy of 90 meV, though the levels' orbitals weren't examined.", "Without the coupling, the conduction edge isn't a threefold level that lies clear of the other bands, so it gets no split-off energy.", "The remaining notes are on the crystal's structure and ground state.", "Another structure of this formula, one from the Materials Project in space group R-3m, lies 51 meV per atom below the crystal."]}, "run_times": {"this_property": ["r²SCAN+SOC single point with band energies (4 atoms, 108 k-points, with a search for the band edges over many further k-points): 9 s on 4 vCPUs (AMD EPYC)."]}}